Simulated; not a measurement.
{"formula": "SrCo2P2N", "space_group": "I4/mmm", "property": "relaxed structure and formation energy", "method": {"name": "r²SCAN", "program": "dft", "known_error": "On magnetic metals in our tests, it missed measured formation enthalpies by 0.08 eV per atom and volumes by 2% on average. Its competing phases and elements may have used any of our builds. Put on one zero, their energies agreed within 0.13 meV per atom in nine of ten, but about one magnetic run in fifty ended in another state."}, "notes": ["A learned potential took the relaxation's first steps, and DFT finished it. No distortion of lower symmetry was looked for, except any that an order of spins or orbitals brings, so the crystal may be unstable against one.", "The hull is built from a list of measured and predicted phases of these elements, in the same method. Most of those were relaxed by a learned potential and then loosely by DFT, which in a few left the potential's cell as it was.", "In our tests the cohesive energies of 22 transition metals missed by 0.4 eV per atom on average, and a compound carries its elements' errors in proportion.", "The states at the Fermi level are averaged over about 0.1 eV.", "Our list of phases has no other structure of this formula, so none was compared."], "caution": "Some of these results are doubtful; see the notes after them.", "values": {"formation_energy_eV_per_atom": -0.824, "energy_above_hull_meV_per_atom": 39, "cohesive_energy_eV_per_atom": 4.63, "band_gap_eV": 0.0, "states_at_fermi_level_per_eV_per_atom": 0.33, "unenhanced_sommerfeld_coefficient_mJ_per_K2_per_mol_of_atoms": 0.78, "density_g_per_cm3": 5.83, "volume_Å3_per_atom": 13.36, "magnetic_order": "ferromagnetic", "kind_of_order_is_decided_in_this_method": false, "net_moment_μB_per_formula_unit": 0.56, "dimensions_of_bonding": 3, "is_polar": false, "nearest_neighbours_Å": {"P–N": 1.71, "Co–P": 2.19, "Sr–N": 2.66}, "neighbours": {"Sr": "4 N at 2.66 Å and 8 P at 3.16 Å", "Co": "4 P at 2.19 Å and 4 Co at 2.66 Å [CoP₄ tetrahedron, angles 105 to 118°]", "P": "1 N at 1.71 Å, 4 Co at 2.19 Å and 4 Sr at 3.16 Å", "N": "2 P at 1.71 Å (180° apart) and 4 Sr at 2.66 Å"}, "shortest_distances_of_other_pairs_Å": {"Sr–Co": 3.4, "Sr–Sr": 3.76}, "lowest_mixture_of_other_formulas": [{"formula": "SrCo2P2", "space_group": "I4/mmm", "share_of_atoms": 0.476, "formation_energy_eV_per_atom": -0.845, "structure_is_from": "the Materials Project"}, {"formula": "Sr3P3N7", "space_group": "P2/c", "share_of_atoms": 0.309, "formation_energy_eV_per_atom": -1.172, "structure_is_from": "OQMD"}, {"formula": "Co2P", "space_group": "Fm-3m", "share_of_atoms": 0.214, "formation_energy_eV_per_atom": -0.455, "structure_is_by_analogy": true}], "energy_above_that_mixture_meV_per_atom": 39}, "structure": {"cell": {"a": 3.762, "c": 11.327}, "sites": [["Sr", "2a", 0, 0, 0], ["Co", "4d", 0, 0.5, 0.25], ["P", "4e", 0, 0, 0.3492], ["N", "2b", 0, 0, 0.5]], "relaxed_in": "r²SCAN", "before_relaxation": {"source": "a calculated one, made by putting other elements into a structure from the Materials Project or the Crystallography Open Database and relaxing it with the learned potential PET-OMat", "space_group": "I4/mmm", "cell": {"a": 3.776, "c": 11.477}, "sites": [["Sr", "2a", 0, 0, 0], ["Co", "4d", 0, 0.5, 0.25], ["P", "4e", 0, 0, 0.3511], ["N", "2b", 0, 0, 0.5]]}}, "notes_on_the_results": {"notes": ["Through its 4 N, Sr shares edges with 4 Sr, and corners with 4 Sr (Sr–N–Sr 180°). That count leaves out Co and P.", "The formation energy is relative to fcc Sr (ferromagnetic in r²SCAN, unlike the real metal; the moments lower that metal by about 8 meV per Sr atom), ferromagnetic fcc Co (lower in r²SCAN than its usual form), black P (measured enthalpies usually start from red P or else from white P, which lies higher) and N₂ molecules.", "The Co₂P in the mixture lies 50 meV per atom below a measured form, which is in space group Pnma (COD 9009202).", "The magnetic order is undecided, since the lowest states are too close to rank with confidence. DFT often gives a metal weak moments that the real one lacks, so this one's may not be real."]}, "run_times": {"relaxation_and_ground_state": ["r²SCAN single point, 7 runs: from 6 s (6 atoms, 147 k-points, spin-polarised) to 17 s (12 atoms, 288 k-points, spin-polarised, light settings) on 4 vCPUs (AMD EPYC), summing to 82 s.", "r²SCAN single point, 6 runs (12 atoms, spin-polarised): from 7 s (288 k-points, light settings) to 12 s (640 k-points) on 16 vCPUs (AMD EPYC), summing to 53 s.", "r²SCAN relaxation, 4 runs (spin-polarised): from 9 s (6 atoms, 512 k-points, 6 steps) to 20 s (12 atoms, 640 k-points, 5 steps) on 16 vCPUs (AMD EPYC), summing to 56 s.", "r²SCAN single point (6 atoms, 576 k-points, spin-polarised, light settings): 51 s on 4 vCPUs (AMD EPYC).", "r²SCAN single point with band energies (6 atoms, 1,200 k-points, bands at 256 k-points, spin-polarised): 9 s on 16 vCPUs (AMD EPYC).", "Together these used 40 vCPU-minutes."]}}